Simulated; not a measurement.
{"formula": "CeRuSiH", "space_group": "P4/nmm", "property": "electron–phonon coupling and superconductivity", "method": {"name": "An attempt at harmonic phonons and their coupling to the electrons by linear response in r²SCAN, without spin–orbit coupling, and then at the isotropic Eliashberg equations, with an assumed μ* of 0.13, the conventional value (arXiv:cond-mat/9604124), which we take at the phonons' root mean square energy", "program": "dft", "known_error": "In our tests on 39 superconductors it gave 0.3 to 5.5 times the measured transition temperature, and typically 1.3 times, on 20 its λ was typically 1.5 times the value inferred from experiment, and a few metals that hardly superconduct, or don't, got transitions of up to 12 K, but no crystal in those tests has f electrons among its bands."}, "notes": ["The remaining notes are on the crystal's structure and ground state.", "r²SCAN leaves the 4f electron of trivalent Ce at the Fermi level, which can make an insulator a metal. A partly filled 4f shell has several states in r²SCAN, and a calculation can end in one that is up to 0.1 eV per atom above the lowest.", "r²SCAN can give a metal moments that are too large, or that the real one lacks, and can choose the wrong order."], "caution": "Some of these results are doubtful; see the notes after them.", "structure": {"origin_choice": 2, "cell": {"a": 4.181, "c": 7.414}, "sites": [["Ce", "2c", 0.25, 0.25, 0.3302], ["Ru", "2a", 0.75, 0.25, 0], ["Si", "2c", 0.25, 0.25, 0.8498], ["H", "2b", 0.75, 0.25, 0.5]], "relaxed_in": "r²SCAN", "starting_structure": "a calculated one from the Materials Project"}, "values": {"electron_phonon_coupling_lambda": null, "superconducting_temperature_K": null}, "measured": ["The measured Sommerfeld coefficient is 26 mJ/K² per mole of formula units, from the specific heat (Chevalier et al., Physical Review B, 2008).", "A measured coefficient includes the enhancement of the electrons' mass by phonons and by spin fluctuations."], "ground_state": {"method": "r²SCAN", "program": "dft", "energy_above_hull_meV_per_atom": 15, "magnetic_order": "antiferromagnetic"}, "notes_on_the_results": {"notes": ["No value is given. The ground state has moments, which a run in PBEsol didn't keep, and this calculation is of the crystal without them.", "The run for the linear response has 3.5 times as many states at the Fermi level as the ground state's, so its coupling could be that of another state. Relaxed again, its volume is 4.1% smaller and its cell's proportions change by 2%. The run's numbers follow all the same. They may be far off.", "The DFT code relaxed the crystal again in r²SCAN, where its volume is 4.1% smaller and its cell's proportions change by 2%. Linear response gave its harmonic phonons and their coupling to the electrons, on a mesh that stands for a supercell 12 Å wide. The electrons' smearing of 0.4 eV, with which the phonons were calculated, can hide a weak charge-density wave. For the sums over the Fermi surface, the phonons and their coupling were interpolated onto a much denser mesh.", "Coupling: λ = 0.36, with 1.75 states per eV per atom at r²SCAN's Fermi level. The density of states is averaged over much less than 0.1 eV, and a mean over that range differs from it. The phonons that couple have a logarithmic mean of 18.7 meV and a root mean square of 31.7 meV, so λ⟨ω²⟩ = 359 meV². That product goes inversely as the mass of the atoms that move, so it weighs light atoms most, and compares the strength of scattering only between crystals of like masses. The highest phonon is 108.0 meV.", "Phonons under 13.9 meV give half of λ. By wavevector, the 41% of the zone that couples most strongly gives half. The three lowest of the 24 branches give 27%. By the atoms that move, Ce gives 0.18, Ru gives 0.09, Si gives 0.08 and H gives 0.01.", "Transition: the isotropic Eliashberg equations give 0.13 K with an assumed repulsion of μ* = 0.13 at the phonons' root mean square energy, 0.38 K with 0.10 and none down to 0.1 K with 0.16. McMillan's formula gives 0.14 K, and Allen and Dynes's 0.15 K.", "The anisotropic equations, which let the gap vary over the Fermi surface as it can in a clean crystal, and follow the density of states away from the Fermi level, give 0.45 K. At a quarter of that temperature, the middle 90% of the states at the Fermi level have gaps of 0.017 to 0.093 meV, a spread of 139% of their mean. With a transition under 1 K, that spread is unsure, and isn't among the values.", "The coupling makes the electrons 1 + λ = 1.36 times as heavy, and with that their heat capacity over the temperature is γ = 22.42 mJ/(mol K²) per formula unit. The bands alone give a plasma energy of E = 1.6 eV and a Fermi speed of v = 0.09 × 10⁶ m/s, in the mean over directions. Without defects, the London penetration depth is then ħc√(1 + λ)/E = 141 nm. Mitrović's fit gives a superconducting gap of Δ = 0.0199 meV for the isotropic transition, and so a coherence length of ħv/(πΔ(1 + λ)) = 738 nm.", "With an eighth of the points on the mesh for the Fermi surface, λ comes out within 1%, and the transition within 0.1 K. The density of states on the mesh for the Fermi surface is 5% above the converged one, so λ is probably about as much too high. The figure that is given for the states at the Fermi level is the converged one, and not the mesh's. The phonons' own mesh wasn't refined. At q = (0.5, 0, 0), q = (0.5, 0, 0.5), q = (0.5, 0.5, 0) and q = (0.5, 0.5, 0.5) in the reciprocal axes of the cell that is given, where a distortion would double the primitive cell, the phonons are merely interpolated, so an instability there could be missed.", "The Fermi level lies on a narrow peak, where the density of states is 26% above its mean over about 0.2 eV either way. The smeared phonons don't feel that peak, and scattering would wash it out, so λ may be too high. r²SCAN treats the f electrons of Ce as ordinary band electrons, which is wrong where they are nearly localised. Their repulsion, which is left out, makes them heavier, and can break pairs or bind them without phonons, so the real heat capacity and transition may be quite different. Spin–orbit coupling is left out, which may matter with Ce.", "What hydrogen's large zero-point motion does beyond harmonic phonons is left out, which can make the transition several times too high."]}, "run_times": {"this_property": ["r²SCAN single point, 2 runs (8 atoms): 9 s (64 k-points) and 20 s (720 k-points) on 4 vCPUs (Intel Xeon).", "r²SCAN relaxation (8 atoms, 294 k-points, 7 steps): 31 s on 4 vCPUs (Intel Xeon).", "r²SCAN DFPT electron–phonon coupling with its ground state, Boltzmann resistivity and Eliashberg equations (8 atoms, 486 k-points, 18-point q-mesh, 9,216-point fine k- and q-mesh): 26 min on 60 vCPUs (Intel Xeon).", "Together these used 26 vCPU-hours."]}}